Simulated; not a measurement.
{"formula": "LuCo(CO3)2", "space_group": "R-3", "property": "refractive index and optical absorption", "method": {"name": "r²SCAN+U by independent particles, moved to HSE06's gap, without excitons, local fields, phonons or spin–orbit coupling", "program": "dft", "known_error": "We have no test on magnets, and in our tests on 54 other crystals with direct gaps over 1.2 eV, it missed the refractive index measured below the gap by 3% on average."}, "notes": ["In a magnet one shift for all transitions is crude, and those within an ion's own shell, which colour many such crystals, are missing.", "r²SCAN puts lutetium's filled 4f level too high, so it may form the valence top here or mix into it, where a real crystal's doesn't.", "The onsets share the error of HSE06's gap. In our tests on 44 magnetic insulators of 3d metals, HSE06 missed the measured gap, mostly an edge of absorption, by 0.7 eV on average, and was usually too wide.", "The remaining notes are on the crystal's structure and ground state.", "In our tests on oxides, the gap in r²SCAN with a U missed measured ones by 0.5 eV on average, and was about as often too wide as too narrow.", "r²SCAN+U can choose the wrong magnetic order, or give one to a crystal that really has none."], "caution": "Some of these results are doubtful; see the notes after them.", "structure": {"cell": {"a": 4.889, "c": 15.533}, "sites": [["Lu", "3a", 0, 0, 0], ["Co", "3b", 0, 0, 0.5], ["C", "6c", 0, 0, 0.2502], ["O", "18f", 0.0032, 0.2646, 0.7495]], "relaxed_in": "r²SCAN+U (U = 2.3 eV on Co)", "starting_structure": "a calculated one from the Alexandria database"}, "values": {"refractive_index_at_long_wavelengths": 1.87, "electronic_permittivity": 3.52, "refractive_index_at_589_nm": 1.94, "refractive_index_at_589_nm_by_polarisation": {"across c": 2.02, "along c": 1.78}, "birefringence_at_long_wavelengths": 0.212, "birefringence_at_589_nm": 0.239, "abbe_number": null, "onset_of_direct_absorption_at_1_per_μm_eV": 2.64, "onset_above_band_gap_eV": 0.49, "onset_of_direct_absorption_at_10_per_μm_eV": 4.03, "direct_absorption_at_589_nm_per_μm": 0, "efficiency_of_an_ideal_solar_cell_0.5_μm_thick_by_direct_absorption_percent": 8.7}, "ground_state": {"method": "r²SCAN+U", "program": "dft", "energy_above_hull_meV_per_atom": 142, "magnetic_order": "antiferromagnetic"}, "notes_on_the_results": {"notes": ["Every transition is moved up by 0.60 eV, which makes the least direct gap 2.18 eV, as in HSE06. The band gap in HSE06 is 2.15 eV, and without phonons nothing is absorbed between the two.", "The transition across r²SCAN+U's least direct gap is forbidden or nearly so: its Kane energy 2|p|²/m is under 0.01 eV. No transition at that point up to 3.0 eV higher has a mean Kane energy of 1 eV.", "Direct absorption that is under 1 per μm, but can still matter in a thick piece, begins at the least direct gap of 2.18 eV.", "The polarisations' onsets lie close together: their spread, from where one reaches 1 per μm to where all do, is 0.04 eV.", "Up to 9 eV, the mean ε₂, smoothed by 0.1 eV, has peaks of 0.62 at 2.9 eV, 2.8 at 4.2 eV, 0.97 at 5.2 eV and 4.5 at 8.1 eV.", "The mean index rises by 0.0965 from 656 to 486 nm, for an Abbe number of 9.8, which doesn't count, since the crystal absorbs at or near those wavelengths.", "Sunlight (AM1.5G) offers 11.5 mA/cm² above the band gap of 2.15 eV, of which a film 500 nm thick on a mirror, with no reflection at its front, absorbs 5.2. With only the radiative loss of a perfect absorber with that gap, a film's efficiency would be 8.7%.", "The order of its spins splits polarisations that the given structure makes alike, so the spread of the onsets is unsure, and the birefringence may owe something to that order."]}, "run_times": {"this_property": ["HSE06 single point with band energies (20 atoms, 40 k-points, bands at 6 k-points, spin-polarised): 2.4 min on 16 vCPUs (Intel Xeon).", "r²SCAN+U single point with independent-particle optics (20 atoms, 256 k-points, 157 bands, k·p interpolation between the k-points, spin-polarised): 3.9 min on 16 vCPUs (Intel Xeon).", "r²SCAN+U single point with independent-particle optics (20 atoms, 256 k-points, 1 k-point for the optics, 47 empty bands, spin-polarised): 84 s on 16 vCPUs (Intel Xeon).", "Together these used 2.1 vCPU-hours."]}}